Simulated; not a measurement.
{"formula": "Rh", "space_group": "Fm-3m", "property": "the elastic constants, and the bulk, shear and Young's moduli", "method": {"name": "small strains, starting from the crystal as relaxed in PBE", "program": "our DFT code", "run_in": "PBE", "as_run": ["Our DFT code strained the relaxed crystal, in PBE."], "in_general": "The cell is strained slightly along each independent direction, its atoms are relaxed, and the elastic constants are read from the stresses, in the ground state's own method and magnetic order. The moduli are Hill's means for a dense polycrystal at 0 K. They say how a perfect crystal gives at first, and nothing of when it yields or breaks. Our DFT code, VASP or ABINIT gives the forces and stresses, and our own scripts fit the constants to them. Outside our DFT code they also relax the atoms, and they correct VASP's stress for its cutoff."}, "notes": ["Our DFT code strained the relaxed crystal, in PBE."], "values": {"bulk_modulus_in_GPa": 259, "shear_modulus_in_GPa": 153, "Young's_modulus_in_GPa": 383}, "structure": {"cell": {"a": 3.83}, "sites": [["Rh", "4a", 0, 0, 0]], "relaxed_in": "PBE", "starting_structure": "a measured one from the Crystallography Open Database"}, "notes_on_the_results": {"notes": ["Elastic constants in GPa (atoms relaxed under strains of about 2%): C₁₁ = 412, C₁₂ = 182, C₄₄ = 184.", "A polycrystal, by Hill's mean: bulk modulus 259 GPa, shear modulus 153 GPa, Young's modulus 383 GPa, Poisson's ratio 0.25."]}, "run_times": {"this_calculation": ["Our DFT code, PBE relaxation in a fixed cell for the elastic constants, 2 runs (1 atom, 30×30×30 k-mesh, 1 step): 8 to 13 s each on 4 vCPUs."]}}